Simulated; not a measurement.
{"formula": "Ba2PdAuAl6", "space_group": "R-3m", "property": "plasma frequency and Fermi velocity", "method": {"name": "r²SCAN", "program": "The DFT code and BoltzTraP2 26.3.1", "known_error": "In our tests on 28 metals, its plasma frequencies missed the measured ones by 13% in the median and were mostly too high, most of all in the magnets Fe and FeSn, at 1.7 and 2.6 times the measured."}, "notes": ["BoltzTraP2 interpolated the bands from 288 irreducible k-points. The sums over the Fermi surface are at 300 K, without spin–orbit coupling. The plasma frequency is Drude's, unscreened. All electrons are taken to have one mean free path λ, which isn't calculated. Correlations that make electrons heavier are left out."], "values": {"plasma_frequency_eV": 3.13, "rms_fermi_velocity_1e5_m_per_s": 6.08, "resistivity_times_mean_free_path_1e-16_ohm_m2": 32.0, "lowest_plasma_frequency_eV": 3.12, "highest_plasma_frequency_eV": 3.14, "resistivity_times_mean_free_path_along_best_axis_1e-16_ohm_m2": 31.1, "resistivity_times_mean_free_path_along_worst_axis_1e-16_ohm_m2": 34.0}, "structure": {"cell": {"a": 6.654, "c": 18.16}, "sites": [["Ba", "6c", 0, 0, 0.202], ["Pd", "3a", 0, 0, 0], ["Au", "3b", 0, 0, 0.5], ["Al", "18h", 0.1312, 0.8688, 0.6212]], "relaxed_in": "r²SCAN", "starting_structure": "a calculated one from the Alexandria database"}, "ground_state": {"method": "r²SCAN", "program": "dft", "energy_above_hull_meV_per_atom": 40, "magnetic_order": "none"}, "notes_on_the_results": {"notes": ["The plasma frequency is 3.14 eV in the ab plane and 3.12 along c, with a root mean square of 3.13. On their own k-mesh, these sums have 0.24 states per eV and atom at the Fermi level.", "The resistivity times λ is 31.1 × 10⁻¹⁶ Ω m² in the ab plane and 34.0 along c, with a harmonic mean of 32.0."]}, "run_times": {"this_property": ["r²SCAN single point with band energies (10 atoms, 6×6×6 k-mesh, bands at 44 k-points): 14 s on 4 vCPUs (AMD EPYC).", "r²SCAN single point with band energies, 4 runs (10 atoms, 6×6×6 k-mesh): from 10 s (bands at 288 k-points) to 13 s (bands at 320 k-points) on 16 vCPUs (AMD EPYC), summing to 48 s.", "BoltzTraP2, band interpolation and Boltzmann transport, 3 runs (10 atoms, 3 bands): from 4 s (44 irreducible k-points) to 4 s (288 irreducible k-points) on 4 vCPUs (Intel Xeon), summing to 12 s.", "Together these used 15 vCPU-minutes."]}}